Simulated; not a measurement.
{"formula": "C14H8MnN8", "space_group": "C2/c", "property": "relaxed structure and formation energy", "method": {"name": "r²SCAN+rVV10", "program": "dft", "known_error": "On molecular and organic crystals with hydrogen in our tests, none with a Hubbard U, it put 14 formation energies 0.1 eV per atom below their measured enthalpies, and made volumes 5% too small, on average. Its competing phases and elements may have used one too. Put on one zero, their energies agreed within 0.13 meV per atom in nine of ten, but about one magnetic run in fifty ended in another state."}, "notes": ["DFT took every step of the relaxation. No distortion of lower symmetry was looked for, except any that an order of spins or orbitals brings, so the crystal may be unstable against one.", "The hull is built from a list of measured and predicted phases of these elements, in the same method. Most of those were relaxed by a learned potential and then loosely by DFT, which in a few left the potential's cell as it was.", "In our tests the cohesive energies of 22 transition metals missed by 0.4 eV per atom on average, and a compound carries its elements' errors in proportion.", "The formation energy leaves out zero-point energy, which matters with so much hydrogen.", "An organic compound can lie far above the hull and still keep, since its bonds change only over high barriers.", "The groups are judged by their atoms' distances, and leave out bonds to metals.", "A label such as C1 counts that element's sites, in the structure's order.", "Our list of phases has no other structure of this formula, so none was compared.", "Without a U, the gap in r²SCAN+rVV10 of a compound with moments on an open d shell can be several times too narrow.", "r²SCAN+rVV10 can choose the wrong magnetic order, or give one to a crystal that really has none."], "caution": "Some of these results are doubtful; see the notes after them.", "values": {"formation_energy_eV_per_atom": 0.065, "energy_above_hull_meV_per_atom": 252, "cohesive_energy_eV_per_atom": 5.37, "band_gap_eV": 1.57, "gap_is_direct": true, "least_direct_gap_eV": 1.57, "density_g_per_cm3": 1.62, "volume_Å3_per_atom": 11.37, "magnetic_order": "antiferromagnetic", "kind_of_order_is_decided_in_this_method": true, "net_moment_μB_per_formula_unit": 0.0, "covalent_groups_of_non_metals_per_formula_unit": {"C10H8N2": 1, "C2N3": 2}, "dimensions_of_bonding": 1, "is_polar": false, "nearest_neighbours_Å": {"C–H": 1.08, "C–N": 1.17, "Mn–N": 2.16}, "neighbours": {"Mn": "6 N (2 at 2.16, 2 at 2.21 and 2 at 2.25 Å) [MnN₆ octahedron, angles 72 to 105°]", "C1, C3 and C5": "1 H at 1.08 Å and 2 C at 1.39 Å (C–C–C 118 to 119°)", "C2": "1 N at 1.35 Å and 2 C at 1.39 and 1.48 Å", "C4": "1 H at 1.08 Å, 1 N at 1.33 Å and 1 C at 1.39 Å (N–C–C 123°)", "C6 and C7": "2 N at 1.17 to 1.29 Å (173 to 174° apart)", "N1": "2 C at 1.29 Å (125° apart)", "N2": "2 C at 1.33 and 1.35 Å (119° apart) and 1 Mn at 2.25 Å", "N3 and N4": "1 C at 1.17 Å and 1 Mn at 2.16 to 2.21 Å (C–N–Mn 145 to 165°)", "H1, H2, H3 and H4": "1 C at 1.08 Å"}, "lowest_mixture_of_other_formulas": [{"formula": "C3H6N6", "space_group": "P2_1/c", "share_of_atoms": 0.524, "formation_energy_eV_per_atom": -0.23}, {"formula": "C", "share_of_atoms": 0.347}, {"formula": "NH3", "space_group": "P2_13", "share_of_atoms": 0.065, "formation_energy_eV_per_atom": -0.365, "structure_is_from": "the Materials Project"}, {"formula": "MnN", "space_group": "Fm-3m", "share_of_atoms": 0.065, "formation_energy_eV_per_atom": -0.664, "structure_is_from": "the Materials Project"}], "energy_above_that_mixture_meV_per_atom": 252}, "structure": {"cell": {"a": 6.651, "b": 17.152, "c": 12.36, "beta": 89}, "sites": [["Mn", "4e", 0, 0.1266, 0.25], ["C", "8f", 0.0578, 0.2069, 0.6036], ["C", "8f", 0.0935, 0.303, 0.2814], ["C", "8f", 0.1347, 0.134, 0.6286], ["C", "8f", 0.1624, 0.2721, 0.6377], ["C", "8f", 0.1906, 0.3712, 0.3124], ["C", "8f", 0.2471, 0.5001, 0.1038], ["C", "8f", 0.2329, 0.4125, 0.965], ["N", "8f", 0.1636, 0.4439, 0.0526], ["N", "8f", 0.1668, 0.2325, 0.3077], ["N", "8f", 0.2173, 0.1215, 0.1132], ["N", "8f", 0.1897, 0.0498, 0.3415], ["H", "8f", 0.0791, 0.2137, 0.9415], ["H", "8f", 0.0598, 0.0811, 0.6038], ["H", "8f", 0.1091, 0.3305, 0.6209], ["H", "8f", 0.1317, 0.4278, 0.2916]], "relaxed_in": "r²SCAN+rVV10", "before_relaxation": {"source": "a measured one from the Crystallography Open Database", "space_group": "C2/c", "cell": {"a": 6.707, "b": 17.188, "c": 13.096, "beta": 90.54}, "sites": [["Mn", "4e", 0, 0.1071, 0.25], ["C", "8f", 0.0667, 0.2252, 0.6055], ["C", "8f", 0.0919, 0.2829, 0.2813], ["C", "8f", 0.1462, 0.1539, 0.6275], ["C", "8f", 0.1641, 0.2899, 0.6408], ["C", "8f", 0.1831, 0.3505, 0.3144], ["C", "8f", 0.2442, 0.4847, 0.1084], ["C", "8f", 0.2449, 0.4179, 0.9619], ["N", "8f", 0.1669, 0.4329, 0.0481], ["N", "8f", 0.1677, 0.2131, 0.3049], ["N", "8f", 0.1964, 0.102, 0.1144], ["N", "8f", 0.1967, 0.0271, 0.3329], ["H", "8f", 0.0506, 0.2296, 0.9325], ["H", "8f", 0.0851, 0.1088, 0.6034], ["H", "8f", 0.1099, 0.3385, 0.626], ["H", "8f", 0.129, 0.3987, 0.2974]]}}, "measured": ["Measured at 298 K: a = 6.707 Å, b = 17.188 Å, c = 13.096 Å and β = 90.54° (Inorganic Chemistry, 2000; COD 4320861). The relaxed volume is 6.6% smaller. In the measured cell, the relaxed fractional coordinates put the farthest atom 0.51 Å from its measured place. One C atom's 2 nearest N in the measured crystal lie at a mean of 1.20 Å, and in the relaxed one the same atoms lie at a mean of 1.23 Å. Either the calculation or the measurement may be at fault, since published coordinates are often much less sure than the cell."], "notes_on_the_results": {"notes": ["The crystal's relaxation moved far from the starting structure.", "Its volume ends 7% smaller than in the measured structure from which it began. The calculation leaves out thermal and zero-point expansion.", "The strongest bonds, judged by their lengths, form chains, and the shortest contact between those is C–H at 2.50 Å. Between atoms other than H it is C–N at 3.12 Å.", "Started from a learned potential's guess instead, DFT ends with 58 of the 62 atoms over 0.15 Å from the places that are given, by up to 0.50 Å for H, in a cell that is strained by up to 4%, and with other spins. That is 1269 meV higher for all 62 atoms together.", "The formation energy is relative to antiferromagnetic δ-Mn (lower in r²SCAN+rVV10 than its usual form), graphite, N₂ molecules and H₂ molecules.", "The band gap is direct, at the zone-boundary point k = (0.5, 0.5, 0.5). The valence bands are as high at Γ, to within 0.01 eV. Here k is in the reciprocal axes of the conventional cell."]}, "run_times": {"relaxation_and_ground_state": ["The learned potential PET-OMat, first guess at the structure, which DFT may not use (62 atoms): 40 s on 4 vCPUs (Intel Xeon).", "r²SCAN+rVV10 single point, 28 runs: from 12 s (62 atoms, 45 k-points, light settings) to 95 s (124 atoms, 24 k-points, spin-polarised, light settings) on 16 vCPUs (AMD EPYC), summing to 18 min.", "r²SCAN+rVV10 relaxation, 11 runs (spin-polarised): from 33 s (62 atoms, 12 k-points, 10 steps) to 5.5 min (62 atoms, 45 k-points, 11 steps) on 16 vCPUs (AMD EPYC), summing to 20 min.", "r²SCAN+rVV10 single point with band energies, 3 runs (62 atoms, 72 k-points, spin-polarised): from 1.7 min (bands at 28 k-points) to 1.8 min (bands at 15 k-points) on 16 vCPUs (AMD EPYC), summing to 5.2 min.", "Together these used 11 vCPU-hours."]}}